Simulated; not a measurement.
{"material": "R-3m Sb(0001) on P4/nmm TaMoN(001)", "family": "joints between two conductors", "design": {"substrate": "TaMoN", "film": "Sb", "fit": 1}, "method": "One abrupt interface between two stoichiometric slabs in vacuum, at 0 K, with the film strained to the substrate. Indices are on the axes of each space group's standard setting. Each crystal was relaxed beforehand in r²SCAN+rVV10 in VASP. The learned potential PET-MAD ranked its faces and endings, and with D3 chose the arrangement, and but for magnetic metals and some other magnets set the film's thinning and inner displacements and each slab's far face, which DFT holds as they are. r²SCAN+rVV10 in our DFT code (PAW, 480 eV, dipole correction) relaxed up to 6 Å on each side of the interface, and the same atoms of each slab alone, for up to three pairs of endings. The values are those of the pair with the highest work of separation less the cost of its two cuts, which is the potential's less what the bare slabs gain in DFT.", "check_against_measurements": {"summary": "The works were compared with published values for 30 pairs. The 6 pairs of solid elements, whose values rest on estimated surface energies, were 0.27 J/m² off (root mean square), but the 24 of a metal on a carbide, nitride or boride, mostly measured as liquid drops and then raised by 28% (the median by which the solid metals' calculated surface energies exceed their liquids' measured surface tensions), were 1.3 J/m² too high on average, and their differences hardly beat predicting none (1.15 against 1.26 J/m²). The work functions of 41 faces, nearly all of elements, were 0.31 eV off, and 0.11 eV too low on average. Works between other compounds, and the distance, are unchecked. About a fifth of the library was added after this comparison: most of its magnets, ordered alloys and semimetals, every crystal of over 24 atoms, and those with Pr, Nd or a noble gas.", "properties": {"work of separation": {"bar": "missed, with an error in a change of 1.18 J/m², against a bar of 0.45 and 1.44 for predicting no change", "least_change_taken_as_resolved": "1.45 J/m²"}, "contact potential": {"bar": "missed, with an error in a change of 0.41 eV, against a bar of 0.30 and 0.82 for predicting no change", "least_change_taken_as_resolved": "0.45 eV"}}}, "warnings": ["Nothing tests how far the two crystals would react in time, or whether this interface could be grown. Other faces, endings or oxygen contents can give very different values."], "caution": "Some of these results are doubtful; see the notes after them.", "substrate": {"formula": "TaMoN", "space_group": "P4/nmm", "lattice_lengths_A": [3.072, 3.072, 7.81], "face": "(001)", "cells_in_the_ending": 1, "outer_planes_before_relaxing": "N, Ta at 0.3 Å, Mo at 2.2 Å", "on_the_relaxed_bare_face": "each element's outermost atom lies at a depth of 0.0 Å for N, 0.4 Å for Ta and 2.2 Å for Mo", "bare_work_function_eV": 2.72}, "film": {"formula": "Sb", "space_group": "R-3m", "lattice_lengths_A": [4.33, 4.33, 11.337], "face": "(0001)", "cells_in_the_ending": 1, "outer_planes_before_relaxing": "Sb, Sb at 1.5 Å", "note": "The lattice lengths are the unstrained crystal's, and the bare levels the strained film's.", "bare_work_function_eV": 4.19}, "fit": "3 cells of Sb(0001) on 5 of TaMoN(001), with [1-210] along [110], in 47.2 Å² and 84 atoms; the film is strained by +0.3% and −3.5% in the plane and +2.1% along its normal", "values": {"work_of_separation_J_per_m2": 0.92, "shortest_distance_across_A": 2.9, "contact_potential_eV": 1.47}, "standard_errors": {}, "definitions": {"work_of_separation_J_per_m2": "The energy to part the interface into two relaxed slabs, with the film still strained.", "shortest_distance_across_A": "The shortest distance between an atom of the substrate and one of the film.", "contact_potential_eV": "The film's work function less the substrate's, on the bare faces that join."}, "search": ["the learned potential PET-MAD, with D3's dispersion, relaxed 32 placings, and has a work of separation of 0.83 J/m² for this one", "TaMoN ends, before relaxing and in one cell of its face, in N, Ta at 0.3 Å, Mo at 2.2 Å", "Sb ends, before relaxing and in one cell of its face, in Sb, Sb at 1.5 Å"], "other_endings": [], "bonding": "shortest distance across 2.90 Å (Sb–Ta, the film's atom first); contacts within 1.17 times their covalent radii and 0.7 Å of both atoms' shortest: Sb–Ta 8.5 per nm² at 2.90–3.20 Å", "structure": {"cell_A": [[3.072, 3.072, 0.0], [-9.216, 6.144, 0.0], [0.0, 0.0, 43.2]], "symbols": "N Ta Mo Mo Ta N N Ta Mo Mo Ta N N Ta Mo Mo Ta N N Ta Mo Mo Ta N N Ta Mo Mo Ta N N Ta Mo Mo Ta N N Ta Mo Mo Ta N N Ta Mo Mo Ta N N Ta Mo Mo Ta N N Ta Mo Mo Ta N Sb Sb Sb Sb Sb Sb Sb Sb Sb Sb Sb Sb Sb Sb Sb Sb Sb Sb Sb Sb Sb Sb Sb Sb", "substrate_atoms": 60, "positions_from_the_learned_potential_A": [[-6.15, 7.67, 6.81], [-4.61, 6.14, 7.17], [-6.15, 7.68, 9.0], [-4.61, 6.14, 10.49], [-6.14, 7.68, 12.32], [-4.61, 6.14, 12.66], [-6.14, 7.68, 14.58], [-4.61, 6.14, 14.92], [-6.15, 7.69, 16.74], [-4.6, 6.13, 18.22], [-6.15, 7.69, 20.05], [-4.64, 6.18, 20.39], [-3.08, 4.6, 6.81], [-1.54, 3.07, 7.17], [-3.08, 4.6, 9.0], [-1.54, 3.07, 10.49], [-3.07, 4.61, 12.32], [-1.54, 3.07, 12.66], [-3.07, 4.61, 14.58], [-1.54, 3.07, 14.92], [-3.06, 4.6, 16.76], [-1.55, 3.08, 18.29], [-3.09, 4.63, 20.22], [-1.54, 3.08, 20.49], [-6.15, 4.6, 6.81], [-1.54, 6.14, 7.17], [-6.15, 4.6, 9.0], [-1.54, 6.14, 10.49], [-6.14, 4.61, 12.32], [-1.54, 6.14, 12.66], [-6.14, 4.61, 14.58], [-1.54, 6.14, 14.92], [-6.14, 4.6, 16.75], [-1.52, 6.13, 18.27], [-6.14, 4.61, 20.07], [-4.62, 3.08, 20.46], [-0.0, 1.53, 6.81], [-7.68, 6.14, 7.17], [-0.0, 1.53, 9.0], [-7.69, 6.14, 10.49], [-0.0, 1.54, 12.32], [-7.68, 6.14, 12.66], [-0.0, 1.54, 14.58], [-7.68, 6.14, 14.92], [-0.02, 1.55, 16.76], [-7.69, 6.15, 18.19], [-0.01, 1.54, 20.11], [-7.67, 6.14, 20.33], [-0.0, 4.6, 6.81], [1.53, 3.07, 7.17], [-0.0, 4.6, 9.0], [1.53, 3.07, 10.49], [-0.0, 4.61, 12.32], [1.54, 3.07, 12.66], [-0.0, 4.61, 14.58], [1.54, 3.07, 14.92], [-0.01, 4.62, 16.76], [1.51, 3.09, 18.24], [0.01, 4.6, 20.25], [1.56, 3.05, 20.42], [-5.98, 4.45, 36.39], [-3.61, 5.16, 34.86], [-1.26, 5.87, 32.49], [-1.97, 3.51, 30.97], [-3.66, 5.2, 28.66], [-1.3, 5.91, 27.13], [-6.09, 4.56, 24.66], [-3.62, 5.16, 23.2], [-1.88, 3.43, 36.39], [0.48, 4.13, 34.86], [-0.24, 1.78, 32.49], [2.13, 2.48, 30.97], [0.44, 4.17, 28.66], [-0.27, 1.81, 27.15], [-2.0, 3.54, 24.86], [0.33, 4.28, 23.29], [2.21, 2.4, 36.39], [-7.71, 6.18, 34.86], [-5.36, 6.9, 32.49], [-6.06, 4.53, 30.97], [-7.75, 6.22, 28.66], [-5.39, 6.93, 27.1], [2.07, 2.55, 24.87], [-7.92, 6.39, 23.28]], "relaxed_positions_A": [[-6.15, 7.67, 6.81], [-4.61, 6.14, 7.17], [-6.15, 7.68, 9.0], [-4.61, 6.14, 10.49], [-6.14, 7.68, 12.32], [-4.61, 6.14, 12.66], [-6.14, 7.68, 14.58], [-4.61, 6.14, 14.92], [-6.14, 7.68, 16.75], [-4.6, 6.13, 18.25], [-6.14, 7.67, 20.06], [-4.62, 6.16, 20.39], [-3.08, 4.6, 6.81], [-1.54, 3.07, 7.17], [-3.08, 4.6, 9.0], [-1.54, 3.07, 10.49], [-3.07, 4.61, 12.32], [-1.54, 3.07, 12.66], [-3.07, 4.61, 14.58], [-1.54, 3.07, 14.92], [-3.07, 4.6, 16.76], [-1.53, 3.07, 18.28], [-3.07, 4.6, 20.17], [-1.53, 3.07, 20.45], [-6.15, 4.6, 6.81], [-1.54, 6.14, 7.17], [-6.15, 4.6, 9.0], [-1.54, 6.14, 10.49], [-6.14, 4.61, 12.32], [-1.54, 6.14, 12.66], [-6.14, 4.61, 14.58], [-1.54, 6.14, 14.92], [-6.14, 4.6, 16.75], [-1.53, 6.14, 18.27], [-6.15, 4.61, 20.2], [-4.6, 3.06, 20.42], [-0.0, 1.53, 6.81], [-7.68, 6.14, 7.17], [-0.0, 1.53, 9.0], [-7.69, 6.14, 10.49], [0.0, 1.54, 12.32], [-7.68, 6.14, 12.66], [0.0, 1.54, 14.58], [-7.68, 6.14, 14.92], [-0.0, 1.54, 16.76], [-7.68, 6.14, 18.23], [0.01, 1.53, 20.19], [-7.67, 6.13, 20.34], [-0.0, 4.6, 6.81], [1.53, 3.07, 7.17], [-0.0, 4.6, 9.0], [1.53, 3.07, 10.49], [0.0, 4.61, 12.32], [1.54, 3.07, 12.66], [0.0, 4.61, 14.58], [1.54, 3.07, 14.92], [0.0, 4.61, 16.77], [1.53, 3.08, 18.27], [0.01, 4.6, 20.2], [1.56, 3.06, 20.43], [-6.09, 4.62, 36.42], [-3.72, 5.32, 34.89], [-1.37, 6.04, 32.52], [-2.07, 3.67, 30.99], [-3.76, 5.36, 28.68], [-1.42, 6.08, 27.13], [-6.33, 4.79, 23.25], [-3.52, 5.05, 23.0], [-1.99, 3.59, 36.42], [0.38, 4.3, 34.89], [-0.34, 1.94, 32.52], [2.02, 2.65, 30.99], [0.33, 4.34, 28.68], [-0.36, 1.97, 27.14], [-2.14, 3.71, 25.02], [0.16, 4.46, 23.4], [2.1, 2.57, 36.42], [-7.82, 6.35, 34.89], [-5.46, 7.06, 32.52], [-6.17, 4.7, 30.99], [-7.86, 6.39, 28.68], [-5.47, 7.08, 27.12], [1.97, 2.8, 24.8], [-8.42, 7.06, 23.0]], "largest_force_eV_per_A": 0.058}, "notes_on_the_results": {"warnings": ["Sb has few states at its Fermi level, which its faces, strain or doping can therefore move, and it's calculated without spin–orbit coupling.", "The joined cell has rearranged, moving an atom of Sb in Sb by 1.6 Å, and another search could end elsewhere."]}, "run_times": ["structure search with the learned potential PET-MAD and D3 (84 atoms): 114 s on 16 vCPUs (AMD EPYC).", "r²SCAN+rVV10 relaxation of a slab in our DFT code, 3 runs (24 to 84 atoms): 70 to 611 s each on 16 vCPUs (AMD EPYC, Intel Xeon).", "r²SCAN+rVV10 single point of a slab in our DFT code (84 atoms): 290 s on 60 vCPUs (Intel Xeon).", "r²SCAN+rVV10 single point of a slab in our DFT code, 2 runs (24 to 60 atoms): 128 to 242 s each on 16 vCPUs (Intel Xeon)."]}